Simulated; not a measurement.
{"formula": "Sr2SI2", "space_group": "R-3m", "property": "spin–orbit splittings at the band edges", "method": {"name": "r²SCAN with spin–orbit coupling", "program": "dft", "known_error": "In our tests on 11 semiconductors with no atom heavier than tellurium, r²SCAN's split-off energies were typically 5% under the measured ones (in Carrier and Wei, arXiv:cond-mat/0403409), while its gaps are usually too narrow, and its spin splittings have had only one test against measurement (Sakano et al., arXiv:1205.3005)."}, "notes": ["The bands, and so the gap, were made self-consistent with spin–orbit coupling, with no atom moved.", "The crystal has an inversion, which with time reversal keeps every level twofold, so no band's spins are split.", "Coordinates of k are in the reciprocal axes of the conventional cell.", "The remaining notes are on the crystal's structure and ground state.", "The gap in r²SCAN+rVV10 is typically 20 to 30% too narrow, by our tests.", "With spin–orbit coupling a gap in r²SCAN+rVV10 is usually too narrow, so it needn't be nearer the real one than the gap without."], "values": {"r²SCAN_gap_without_the_coupling_eV": 3.37, "r²SCAN_gap_with_the_coupling_eV": 3.12, "valence_top_at": "Γ", "conduction_bottom_at": "zone-boundary point k = (0.5, 0, 0.5)", "valence_spin_splitting_meV": 0, "valence_spin_splitting_coefficient_α_eV_Å": 0, "conduction_spin_splitting_meV": 0, "conduction_spin_splitting_coefficient_α_eV_Å": 0}, "structure": {"cell": {"a": 4.46, "c": 32.003}, "sites": [["Sr", "6c", 0, 0, 0.3857], ["S", "3a", 0, 0, 0], ["I", "6c", 0, 0, 0.2199]], "relaxed_in": "r²SCAN+rVV10", "starting_structure": "a calculated one from the Alexandria database"}, "ground_state": {"method": "r²SCAN+rVV10", "program": "dft", "energy_above_hull_meV_per_atom": 42, "magnetic_order": "none"}, "notes_on_the_results": {"notes": ["Without the coupling, the valence edge at Γ has three levels within 38 meV. With it, the second pair of levels there lies 12 meV lower than the first, and the third 337 meV lower. The closest fit to one threefold level has a split-off energy of 330 meV. That doesn't count as a value, since without the coupling another level lies 365 meV lower, and the coupling here may be strong enough to mingle the two.", "Without the coupling, the conduction edge isn't a threefold level that lies clear of the other bands, so it gets no split-off energy."]}, "run_times": {"this_property": ["r²SCAN single point, 2 runs (5 atoms): 5 s (50 k-points) and 11 s (338 k-points) on 4 vCPUs (Intel Xeon).", "r²SCAN single point with band energies, 2 runs (5 atoms, 50 k-points): 7 s (bands at 28 k-points) and 9 s (bands at 49 k-points) on 4 vCPUs (Intel Xeon).", "r²SCAN+SOC single point with band energies (5 atoms, 50 k-points, with a search for the band edges over many further k-points): 11 s on 16 vCPUs (Intel Xeon).", "Together these used 5.1 vCPU-minutes."]}}